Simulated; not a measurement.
{"formula": "ScZr7", "space_group": "Fm-3m", "property": "Bader charges", "method": {"name": "r²SCAN, with Bader's analysis of the density", "program": "our DFT code", "known_error": "In our tests on over 100 crystals, our DFT code's and VASP's mean charges of an element differed by 0.01 e in the median, and by about 0.3 e at most, in perchlorates, where our DFT code's match a calculation with all the electrons."}, "notes": ["Sites are numbered by element in the order of the structure's list, and are given only where an element's atoms differ by 0.05 e or more.", "A Bader charge is not an oxidation state: in a salt it's usually smaller, and in an alloy it also counts how the atoms share the space.", "Our own script averages the atoms' charges, and gives any maximum of the density on a bond between two like atoms of a non-metal or metalloid to those atoms.", "Electrons between the atoms, as in an electride, count as an atom's unless the density has a maximum there."], "structure": {"cell": {"a": 9.078}, "sites": [["Sc", "4a", 0, 0, 0], ["Zr", "4b", 0.5, 0.5, 0.5], ["Zr", "24d", 0, 0.25, 0.25]], "relaxed_in": "r²SCAN", "starting_structure": "a calculated one from the Alexandria database"}, "values": {"mean_charges_e": {"Sc": 1.14, "Zr": -0.16}, "charges_of_unlike_sites_e": {"Zr1": -0.21, "Zr2": -0.15}, "mean_basin_volumes_Å3": {"Sc": 13.8, "Zr": 24.8}}, "ground_state": {"method": "r²SCAN", "program": "our DFT code", "energy_above_hull_meV_per_atom": 88, "magnetic_order": "none"}, "notes_on_the_results": {"notes": ["The remaining notes are on the crystal's structure and ground state.", "Another structure of this formula, one from Alexandria in space group Immm, lies 62 meV per atom below the crystal."]}, "run_times": {"this_property": ["Our DFT code, r²SCAN single point with Bader charges (8 atoms, 8×8×8 k-mesh): 33 s on 4 vCPUs (Intel Xeon)."]}}